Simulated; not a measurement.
{"formula": "Sc2IrAl", "space_group": "P4/mmm", "property": "optical response and colour of a metal", "method": {"name": "r²SCAN", "program": "dft", "known_error": "In our tests on 21 metals, its reflectance near 633 nm missed the measured one by 4 percentage points in the median, but by 19 to 28 in copper, TiN and AuAl₂, and in an earlier test by 38 in VN."}, "notes": ["The spectrum is that of independent particles, without local fields or spin–orbit coupling. The free electrons' damping isn't calculated, but taken as 0.1 eV. The transitions between bands are smeared by 0.1 eV, and their lifetimes, which would smooth peaks and dips, are left out.", "A reflectance is a flat surface's at normal incidence, and the colour is that of its mirror reflection in daylight. They and ε are means over polarisations. The film is free-standing and has that mean ε, and the sunlight is AM1.5G. The sphere is far smaller than the wavelength, and a value for a range is a mean over photon energy.", "The lowest plasmon is taken as the first energy at which ε₁ rises through zero with an ε₂ under 2, or under 5 if that zero is sharp. The strongest peak of energy loss can lie far higher. Over 8 eV ε₁ often grazes zero, so the plasmon can be many eV wide, and another zero could have counted. Its energy hasn't been tested against measurement."], "structure": {"cell": {"a": 3.307, "c": 6.532}, "sites": [["Sc", "2g", 0, 0, 0.2347], ["Ir", "1c", 0.5, 0.5, 0], ["Al", "1d", 0.5, 0.5, 0.5]], "relaxed_in": "r²SCAN", "starting_structure": "a calculated one from the Alexandria database"}, "values": {"unscreened_plasma_energy_of_free_electrons_eV": 4.56, "least_unscreened_plasma_energy_over_polarisations_eV": 3.78, "polarisation_of_plasmon_and_onset": "across c", "lowest_plasmon_eV": 14.41, "interband_onset_eV": null, "reflectance_percent": {"450 nm": 51, "550 nm": 52, "633 nm": 56, "650 nm": 56}, "permittivity_at_633_nm": {"ε1": 1.9, "ε2": 25}, "interband_ε2": {"0.5 eV": 16, "0.75 eV": 12, "1 eV": 15, "1.25 eV": 18, "1.5 eV": 21, "2 eV": 23, "3 eV": 13, "5 eV": 12}, "colour_CIELAB": {"L*": 78, "a*": 0, "b*": 2, "C*": 2}, "sunlight_absorbed_by_an_opaque_piece_percent": 46, "daylight_through_a_10_nm_film_percent": 21, "width_of_hyperbolic_range_eV": 0.0, "absorption_of_a_small_sphere_in_water_um2_per_um3": {"400 to 700 nm": 14, "700 to 1350 nm": 5.4}, "mean_interband_ε2_from_800_to_2500_nm": 15}, "ground_state": {"method": "r²SCAN", "program": "dft", "energy_above_hull_meV_per_atom": 80, "magnetic_order": "none"}, "notes_on_the_results": {"notes": ["The free electrons' plasma energy is 4.56 eV (4.9 across c and 3.8 along c). The plasmon is given for light polarised across c, where the crystal conducts best. That polarisation's ε₁ first rises through zero at 1.11 eV, but with an ε₂ of 17 that is too damped to count as a plasmon. The lowest zero that is sharp, or has little loss, is the plasmon at 14.41 eV.", "Up to 8 eV, the mean ε₂ of the transitions between bands has local peaks of 27 at 1.8 eV and 17 at 4.4 eV. For light polarised across c, the ε₂ of the transitions between bands is already over 1 at 0.3 eV, the lowest energy that is looked at, so no onset is given. A clear window, in which it stays under 1 just above the plasmon, is looked for only where the plasmon lies under 5 eV.", "At 633 nm, depending on the polarisation, it reflects 55% across c and 58% along c, a contrast of 3 points.", "Between 0.5 and 5 eV, a small sphere of it in water absorbs with its most prominent peak at 3.68 eV, where its cross-section for each volume is 29 μm² per μm³ and ε is 2.8 + 8.4i for the polarisation that absorbs most. By 5 eV that cross-section has risen further, to 44. The sphere's plasmon needs ε₁ near −3.5 and a small ε₂.", "From 2.79 eV to 3.34 eV, ε₁ is negative for one polarisation and positive for another, and that is the widest of several such stretches. But to count as hyperbolic it has to be larger in size than ε₂ in both, and no such range is 0.05 eV wide. Within that stretch it comes nearest at 3.26 eV, where ε is 1.3 + 12i across c and −1.1 + 10i along c."]}, "run_times": {"this_property": ["r²SCAN single point with independent-particle optics (4 atoms, 810 k-points, 405-point k-mesh for the optics, 60 bands, k·p interpolation between the k-points): 28 s on 4 vCPUs (AMD EPYC)."]}}